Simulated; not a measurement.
{"material": "amorphous SiO₂/largely crystalline HfO₂ with an oxide layer of 75% Be and 25% Ce", "family": "dipole layers between amorphous silica and largely crystalline hafnia", "design": {"dopant": "Be", "codopant": "Ce", "share": 25}, "added_cations_1e14_per_cm2": {"Be": 5.44, "Ce": 1.81}, "method": "Learned potentials made this structure. NEP89 quenched the two films, and PET-MAD relaxed them, and then, with every mass set to 25 u, melted the middle of the stack at 5000 K, held it at 3200 K for 4.5 ps, cooled it to 1400 K in 9 ps and then to 100 K, and relaxed it. r²SCAN at 500 eV (PAW, Γ point, dipole correction) then relaxed it for up to 12 steps, towards 0.12 eV/Å. Atoms tagged 0 stayed where the potentials put them, and those tagged 2 moved as one body. The undoped stacks' and crystalline oxides' values were calculated beforehand in the DFT code, with the same PAW files. A threshold shift is the vacuum step of a blank, which is the same stack with a layer of HfO₂, less this stack's.", "check_against_measurements": "This method missed its check: for six elements, differences between mean shifts were 0.32 V off, where 0.25 was allowed and predicting no change gives 0.44. That supports a large change's direction, and not its size. The other quantities are unchecked. No measured shift was compared for Be. No measured shift was compared for Ce.", "limits": "There is no silicon channel, gate metal or fixed charge, and the layer was put at the interface by hand. The potentials have no explicit long-range electrostatics. PET-MAD's energies favour large dipoles more than r²SCAN's do, so it probably exaggerates differences between layers. The slab's free faces can set its gap. The melt's height is fixed by an assumed volume for each oxide, which the added thickness mostly repeats.", "note": "This is one small glass. Its step scatters from glass to glass by 0.6 to 1.2 V, depending on the layer, so only the mean of many is a prediction. A state's shares are as the DFT code divides it among the atoms, and another division would give other shares.", "zero_of_the_shifts": "The blank only adds HfO₂ to HfO₂, which should shift nothing, yet its vacuum step lies 0.26 ± 0.05 V from that of the stack with no layer, for an unknown cause. So the zero of these shifts is unsure by about that much, and those from the blank were mostly more negative than the measured ones. This layer's mean shift is negative from the blank and positive from the stack with no layer, so the calculation doesn't show which way it moves a threshold.", "threshold_shift_of_all_cells_V": {"mean": -0.1, "standard_error": 0.067, "cells": 124, "mean_from_the_stack_with_no_layer": 0.153}, "r2SCAN": {"vacuum_step_hafnia_less_silica_eV": -0.759, "slab_gap_eV": 1.221, "highest_filled_state_shares": {"O": 0.96, "Si": 0.0, "Hf": 0.04, "Be": 0.0, "Ce": 0.0}, "lowest_empty_state_shares": {"O": 0.04, "Si": 0.0, "Hf": 0.0, "Be": 0.0, "Ce": 0.96}, "threshold_shift_V": -1.063, "largest_force_left_eV_per_angstrom": 0.109, "dopants": {"Be": {"effective_coordination_number": 2.95, "oxygen_bond_angstrom": 1.557, "share_of_its_oxygens_on_Si": 0.44, "share_of_its_oxygens_on_Hf": 0.5}, "Ce": {"effective_coordination_number": 3.79, "oxygen_bond_angstrom": 2.151, "share_of_its_oxygens_on_Si": 0.56, "share_of_its_oxygens_on_Hf": 0.56}}, "Si_O_Si_bridges": 39, "oxygens_on_one_Si": 18, "O_O_bonds": 0}, "structure_from_the_learned_potentials": {"cell_angstrom": [10.5, 10.5, 28.0], "elements": "O O Si O O O O O O Si Si Si Si O O Si O Si O O O Si Si O O Si O O Si O O O O Si O Si Si O O Si O O O O O O O O Si O O O Si O O O O Si Si Si Si O Si Si O O O O O Si O O Hf O O Hf O Hf Hf O O O Hf Hf O O Hf O Hf O Hf O O O Hf O Hf O O O O O Hf O O O O O O O O O O O O O O O O Hf O O Hf Hf O O O Hf O O Hf Hf O O O Hf O O Hf Hf O Hf Hf Hf Be O Ce O Be O Be Be Ce O O O O Be O O O Be", "tags": "110010010100100011101110111010101001111001101001011001010110000100111010212121212121211122222212111112212222111211112111111211222211222212212122111111111111111111", "positions_angstrom": [[10.113, 0.764, 12.348], [4.402, 8.596, 9.847], [0.344, 5.976, 6.166], [9.718, 9.804, 5.355], [4.91, 2.94, 10.539], [4.152, 6.838, 7.853], [7.251, 0.693, 5.239], [8.813, 10.298, 15.093], [0.529, 8.757, 7.474], [8.158, 9.034, 10.482], [0.458, 9.596, 8.846], [3.5, 6.407, 6.426], [6.573, 5.354, 13.706], [6.832, 5.11, 6.716], [0.654, 3.058, 7.898], [5.507, 4.121, 6.585], [7.142, 10.145, 9.761], [6.811, 8.366, 12.983], [8.061, 5.608, 9.043], [6.113, 8.684, 7.859], [2.833, 1.885, 9.178], [4.863, 4.282, 9.622], [7.477, 5.97, 10.462], [4.323, 5.068, 5.969], [0.576, 8.366, 12.375], [1.836, 8.426, 11.348], [2.996, 5.819, 14.672], [5.189, 3.599, 8.093], [1.263, 2.023, 8.986], [5.562, 2.706, 5.713], [8.564, 5.369, 11.457], [8.28, 10.356, 7.442], [2.574, 4.564, 12.484], [6.818, 10.139, 8.126], [4.544, 0.043, 5.323], [2.12, 9.767, 15.641], [2.282, 5.342, 11.043], [5.571, 8.927, 12.136], [9.578, 9.248, 9.75], [5.759, 1.071, 5.876], [3.595, 9.379, 7.473], [2.493, 6.927, 11.428], [5.964, 5.293, 10.315], [9.48, 6.137, 7.096], [0.716, 5.204, 10.79], [8.721, 3.647, 7.446], [3.735, 7.748, 5.464], [1.559, 8.964, 9.85], [0.486, 8.895, 5.839], [0.609, 2.318, 10.425], [7.431, 7.602, 10.354], [1.92, 6.02, 6.644], [4.563, 8.34, 8.277], [10.157, 3.437, 12.465], [1.916, 9.595, 5.395], [3.357, 4.902, 9.889], [0.292, 7.362, 5.27], [4.426, 9.506, 11.187], [3.612, 4.593, 13.763], [8.717, 0.44, 5.971], [3.476, 9.358, 5.845], [0.119, 4.393, 5.688], [10.071, 3.192, 6.682], [9.959, 2.107, 11.515], [9.642, 1.796, 5.969], [0.574, 0.648, 8.47], [2.996, 9.388, 11.931], [5.036, 5.092, 13.236], [0.937, 9.443, 16.766], [8.234, 5.179, 7.583], [8.466, 2.195, 10.879], [5.866, 0.78, 7.472], [6.669, 5.935, 21.234], [7.273, 3.924, 13.374], [4.92, 7.049, 20.943], [4.586, 4.341, 18.434], [6.668, 4.562, 22.706], [10.048, 9.821, 13.672], [1.421, 3.272, 22.334], [5.576, 9.196, 17.754], [3.171, 4.563, 22.705], [2.957, 8.179, 18.169], [8.42, 8.522, 22.33], [3.017, 6.615, 16.638], [1.422, 9.777, 20.748], [10.291, 5.028, 14.474], [2.659, 2.641, 16.228], [3.646, 3.198, 14.546], [3.169, 5.935, 21.232], [3.169, 9.812, 22.706], [10.17, 0.689, 21.23], [10.17, 4.565, 22.707], [3.17, 2.122, 22.761], [6.67, 7.372, 22.759], [1.53, 9.523, 18.708], [1.421, 4.526, 20.75], [4.899, 7.652, 18.854], [8.307, 0.082, 17.76], [9.185, 5.604, 17.185], [10.105, 8.552, 18.699], [4.048, 2.488, 17.867], [8.418, 4.527, 20.751], [8.42, 3.271, 22.334], [10.446, 0.571, 19.081], [10.17, 2.123, 22.758], [3.169, 7.371, 22.757], [4.92, 1.8, 20.944], [10.17, 7.374, 22.758], [6.167, 0.974, 16.436], [6.475, 3.981, 17.76], [1.033, 6.43, 16.545], [8.418, 9.776, 20.746], [3.181, 4.554, 16.938], [6.488, 6.364, 19.118], [4.693, 0.57, 10.9], [8.387, 2.91, 15.748], [8.419, 7.051, 20.943], [9.259, 2.843, 18.166], [6.322, 1.227, 19.058], [4.753, 0.55, 17.962], [3.075, 0.478, 16.288], [10.056, 7.961, 14.839], [7.155, 5.924, 17.157], [6.669, 0.686, 21.234], [1.325, 10.33, 14.372], [3.062, 0.303, 19.1], [10.169, 9.815, 22.7], [1.421, 8.522, 22.33], [4.919, 9.773, 20.749], [1.421, 1.803, 20.943], [9.944, 7.635, 16.886], [7.502, 2.042, 17.638], [4.921, 4.524, 20.748], [6.671, 2.122, 22.76], [6.67, 9.813, 22.705], [4.92, 8.519, 22.332], [7.914, 7.854, 16.881], [8.42, 1.802, 20.942], [3.169, 0.686, 21.234], [10.043, 3.828, 16.458], [1.419, 7.052, 20.942], [7.253, 9.712, 16.159], [10.169, 5.937, 21.234], [4.921, 3.27, 22.332], [3.994, 1.72, 10.112], [6.784, 5.608, 15.267], [1.0, 6.672, 14.002], [2.786, 8.303, 15.361], [0.267, 3.675, 13.856], [8.145, 9.147, 12.184], [9.928, 4.749, 11.468], [0.032, 1.992, 18.409], [6.604, 1.999, 11.835], [0.911, 2.974, 15.066], [1.052, 2.716, 17.509], [6.946, 6.741, 12.892], [5.032, 6.497, 17.139], [9.218, 9.946, 18.84], [6.63, 8.811, 14.487], [3.524, 5.963, 19.128], [7.09, 1.497, 13.656], [7.619, 2.786, 14.393]]}, "structure_after_r2SCAN": {"cell_angstrom": [10.5, 10.5, 28.0], "elements": "O O Si O O O O O O Si Si Si Si O O Si O Si O O O Si Si O O Si O O Si O O O O Si O Si Si O O Si O O O O O O O O Si O O O Si O O O O Si Si Si Si O Si Si O O O O O Si O O Hf O O Hf O Hf Hf O O O Hf Hf O O Hf O Hf O Hf O O O Hf O Hf O O O O O Hf O O O O O O O O O O O O O O O O Hf O O Hf Hf O O O Hf O O Hf Hf O O O Hf O O Hf Hf O Hf Hf Hf Be O Ce O Be O Be Be Ce O O O O Be O O O Be", "tags": "110010010100100011101110111010101001111001101001011001010110000100111010212121212121211122222212111112212222111211112111111211222211222212212122111111111111111111", "positions_angstrom": [[9.935, 0.85, 12.28], [4.399, 8.598, 9.845], [0.344, 5.976, 6.166], [9.718, 9.804, 5.355], [4.876, 3.003, 10.54], [4.152, 6.838, 7.853], [7.251, 0.693, 5.239], [8.795, 10.379, 15.066], [0.529, 8.757, 7.474], [8.157, 9.054, 10.458], [0.458, 9.596, 8.846], [3.5, 6.407, 6.426], [6.491, 5.436, 13.627], [6.832, 5.11, 6.716], [0.654, 3.058, 7.898], [5.507, 4.121, 6.585], [7.15, 10.18, 9.752], [6.792, 8.438, 12.952], [8.073, 5.567, 9.054], [6.113, 8.684, 7.859], [2.814, 1.922, 9.179], [4.835, 4.332, 9.604], [7.452, 6.019, 10.432], [4.323, 5.068, 5.969], [0.58, 8.478, 12.34], [1.851, 8.495, 11.332], [2.976, 5.93, 14.644], [5.189, 3.599, 8.093], [1.245, 2.028, 8.989], [5.562, 2.706, 5.713], [8.523, 5.462, 11.465], [8.28, 10.356, 7.442], [2.481, 4.645, 12.481], [6.818, 10.139, 8.126], [4.544, 0.043, 5.323], [2.064, 9.899, 15.552], [2.237, 5.408, 11.023], [5.585, 9.048, 12.099], [9.586, 9.258, 9.745], [5.759, 1.071, 5.876], [3.595, 9.379, 7.473], [2.473, 6.986, 11.436], [5.933, 5.355, 10.275], [9.48, 6.137, 7.096], [0.673, 5.292, 10.75], [8.721, 3.647, 7.446], [3.735, 7.748, 5.464], [1.583, 8.985, 9.825], [0.486, 8.895, 5.839], [0.576, 2.345, 10.415], [7.415, 7.641, 10.267], [1.92, 6.02, 6.644], [4.563, 8.34, 8.277], [10.105, 3.523, 12.42], [1.916, 9.595, 5.395], [3.325, 4.95, 9.885], [0.292, 7.362, 5.27], [4.429, 9.568, 11.141], [3.561, 4.701, 13.727], [8.717, 0.44, 5.971], [3.476, 9.358, 5.845], [0.119, 4.393, 5.688], [10.071, 3.192, 6.682], [9.878, 2.206, 11.462], [9.642, 1.796, 5.969], [0.574, 0.648, 8.47], [3.01, 9.459, 11.907], [4.958, 5.2, 13.134], [0.885, 9.586, 16.679], [8.234, 5.179, 7.583], [8.397, 2.363, 10.802], [5.866, 0.78, 7.472], [6.616, 6.124, 21.137], [7.166, 3.992, 13.294], [4.868, 7.237, 20.846], [4.559, 4.477, 18.383], [6.615, 4.751, 22.609], [9.992, 9.925, 13.619], [1.369, 3.46, 22.237], [5.557, 9.358, 17.67], [3.118, 4.751, 22.608], [2.935, 8.37, 18.08], [8.368, 8.71, 22.233], [2.966, 6.737, 16.632], [1.37, 9.966, 20.65], [10.272, 5.183, 14.369], [2.626, 2.776, 16.182], [3.639, 3.31, 14.505], [3.116, 6.124, 21.135], [3.117, 10.001, 22.609], [10.117, 0.877, 21.133], [10.117, 4.754, 22.61], [3.118, 2.31, 22.664], [6.618, 7.56, 22.662], [1.493, 9.702, 18.621], [1.369, 4.715, 20.653], [4.874, 7.82, 18.77], [8.258, 0.244, 17.681], [9.125, 5.748, 17.092], [10.062, 8.716, 18.616], [4.036, 2.635, 17.779], [8.366, 4.715, 20.654], [8.368, 3.46, 22.237], [10.404, 0.743, 18.979], [10.118, 2.312, 22.661], [3.116, 7.56, 22.66], [4.868, 1.989, 20.847], [10.118, 7.563, 22.661], [6.123, 1.132, 16.354], [6.428, 4.136, 17.685], [0.977, 6.546, 16.488], [8.366, 9.965, 20.649], [3.143, 4.69, 16.894], [6.449, 6.528, 19.025], [4.703, 0.618, 10.812], [8.368, 3.061, 15.654], [8.367, 7.24, 20.846], [9.222, 3.003, 18.073], [6.285, 1.4, 18.976], [4.726, 0.703, 17.907], [3.023, 0.603, 16.204], [10.029, 8.061, 14.763], [7.096, 6.075, 17.059], [6.617, 0.874, 21.137], [1.272, 10.464, 14.278], [3.009, 0.494, 19.009], [10.117, 10.003, 22.603], [1.368, 8.71, 22.233], [4.867, 9.962, 20.652], [1.369, 1.992, 20.846], [9.898, 7.782, 16.818], [7.461, 2.208, 17.545], [4.868, 4.713, 20.651], [6.618, 2.31, 22.663], [6.618, 10.001, 22.608], [4.868, 8.708, 22.236], [7.876, 7.994, 16.806], [8.367, 1.991, 20.846], [3.117, 0.875, 21.137], [10.018, 3.992, 16.392], [1.367, 7.24, 20.845], [7.192, 9.85, 16.109], [10.116, 6.126, 21.137], [4.868, 3.459, 22.235], [3.988, 1.775, 10.082], [6.708, 5.695, 15.181], [1.017, 6.814, 13.961], [2.689, 8.41, 15.274], [0.251, 3.811, 13.786], [8.149, 9.15, 12.154], [9.89, 4.847, 11.452], [-0.008, 2.162, 18.33], [6.572, 2.058, 11.809], [0.897, 3.137, 14.999], [1.027, 2.883, 17.454], [6.876, 6.819, 12.82], [5.002, 6.683, 17.042], [9.196, 10.119, 18.738], [6.603, 8.892, 14.448], [3.477, 6.144, 19.002], [7.137, 1.568, 13.605], [7.609, 2.898, 14.314]]}, "run_times": ["melt and quench of 2 cells with the learned potential PET-MAD, 64 runs (162 atoms): 1,854 to 4,591 s each on 4 vCPUs (AMD EPYC, Intel Xeon).", "r²SCAN relaxation, 128 runs (162 atoms): 320 to 6,192 s each on 16 vCPUs (AMD EPYC, Intel Xeon).", "HSE06 single point, 4 runs (162 atoms): 455 to 1,738 s each on 16 vCPUs (AMD EPYC, Intel Xeon)."]}